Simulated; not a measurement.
{"formula": "NaGaMo2O8", "space_group": "C2/c", "property": "refractive index and optical absorption", "method": {"name": "r²SCAN by independent particles, moved to HSE06's gap, without excitons, local fields, phonons or spin–orbit coupling", "program": "dft", "known_error": "In our tests on 54 crystals with direct gaps over 1.2 eV, it missed the refractive index measured below the gap by 3% on average, while Abbe numbers were about a quarter too high, and absorption near the edge was often only half the measured."}, "notes": ["The onsets share the error of HSE06's gap. In our tests on 35 oxides of early transition metals to which it gave over 4 eV, HSE06's gap was always wider than the measured one, mostly an edge of absorption, by 1.0 eV on average.", "Coordinates of k are in the reciprocal axes of the conventional cell.", "The remaining notes are on the crystal's structure and ground state.", "In a wide-gap oxide of Ti, V, Nb, Ta, Mo or W, the gap in r²SCAN is typically 0 to 15% below the measured edge of absorption, by our tests."], "values": {"refractive_index_at_long_wavelengths": 1.92, "electronic_permittivity": 3.68, "refractive_index_at_589_nm": 1.96, "refractive_index_at_589_nm_by_polarisation": {"perpendicular to the bc plane": 1.95, "along b": 1.96, "along c": 1.98}, "birefringence_at_long_wavelengths": 0.034, "birefringence_at_589_nm": 0.036, "abbe_number": 30, "onset_of_direct_absorption_at_1_per_μm_eV": 5.38, "onset_above_band_gap_eV": 0.2, "onset_of_direct_absorption_at_10_per_μm_eV": 5.61, "direct_absorption_at_589_nm_per_μm": 0, "efficiency_of_an_ideal_solar_cell_0.5_μm_thick_by_direct_absorption_percent": 0.0}, "structure": {"cell": {"a": 9.796, "b": 5.224, "c": 13.549, "beta": 90.92}, "sites": [["Na", "4e", 0, 0.0775, 0.25], ["Ga", "4a", 0, 0, 0], ["Mo", "8f", 0.1776, 0.462, 0.6174], ["O", "8f", 0.0765, 0.1739, 0.6163], ["O", "8f", 0.1031, 0.3145, 0.036], ["O", "8f", 0.15, 0.1057, 0.4172], ["O", "8f", 0.1731, 0.4038, 0.2332]], "relaxed_in": "r²SCAN", "starting_structure": "a guess, made by putting other elements into another crystal's structure, and relaxing or resizing it with learned potentials"}, "ground_state": {"method": "r²SCAN", "program": "dft", "energy_above_hull_meV_per_atom": 1, "magnetic_order": "none"}, "notes_on_the_results": {"notes": ["Every transition is moved up by 1.10 eV, which makes the least direct gap 5.33 eV, as in HSE06. The band gap in HSE06 is 5.18 eV, and without phonons nothing is absorbed between the two.", "The transition across r²SCAN's least direct gap, at the zone-boundary point k = (1, 0, 0), is forbidden or nearly so: its Kane energy 2|p|²/m is under 0.01 eV. The first transition at that point whose mean Kane energy is 1 eV or more lies 0.56 eV higher.", "Some polarisation reaches 1 per μm at 5.36 eV, and at 5.45 eV all of them do, a spread of 0.09 eV. The first polarisation lies at 15° from c and the last at 12° from a, 86° apart.", "Up to 12 eV, the mean ε₂, smoothed by 0.1 eV, has peaks of 7.1 at 6.2 eV and 5.4 at 8.5 eV."]}, "run_times": {"this_property": ["HSE06 single point with band energies (24 atoms, 24 k-points, bands at 3 k-points): 49 s on 16 vCPUs (Intel Xeon).", "r²SCAN single point with independent-particle optics (24 atoms, 48 k-points, 12-point k-mesh for the optics, 192 bands, k·p interpolation between the k-points): 83 s on 4 vCPUs (Intel Xeon).", "r²SCAN single point with independent-particle optics (24 atoms, 48 k-points, 1 k-point for the optics, 63 empty bands): 69 s on 4 vCPUs (Intel Xeon).", "Together these used 23 vCPU-minutes."]}}